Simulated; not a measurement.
{"fragment": "AlCpI2", "formula": "AlC5H5I2", "abbreviations": {"Cp": "cyclopentadienyl, C5H5"}, "face": "D0₂₃-ZrAl₃(110)", "about": "Part of a network of reactions for the thermal atomic layer deposition of ZrAl3 on itself. The slab was cut from the crystal at rev-vdW-DF2's lattice (a = 4.007, c = 17.296 Å), and is 8.6 Å thick, with its lowest 57% of atoms held and Al outermost. In rev-vdW-DF2 it had the lowest surface energy of 26 endings of 5 low-index faces that aren't polar, each in its smallest cell, at chemical potentials midway between those of the film's equilibria with its two neighbouring solids. In rev-vdW-DF2's tests of this slab with Cl, CO and an adatom, a finer k-mesh than the energies' moved an energy of adsorption by up to 0.03 eV (1.9%), a wider cell (where the site was the same) by 0.01 eV (0.7%), and more held layers by 0.05 eV (3.6%), where the percentages are of those energies' mean size. The film is taken to be this form of the crystal, though it may grow in another, or be amorphous.", "method": "Plane-wave PAW DFT. rev-vdW-DF2 made the structures and vibrations, from starts that learned potentials proposed, and r²SCAN+rVV10, optB88-vdW and RPBE are single points on those structures. optB88-vdW is close kin to rev-vdW-DF2, so their agreement shows little, and RPBE has no dispersion, so it binds large fragments too weakly. A star marks what is adsorbed. Each fragment is alone in its cell on a clean face, where a film that grows is crowded and rough. Energies are electronic, with no zero-point energy unless they say so. The slab is Al66Zr18, with its lowest 48 atoms held, in a cell of 1.47 nm² by 25 Å, with a dipole correction. Its k-mesh is 2×2 shifted for structures and 3×3 shifted for energies, which are extrapolated from a Gaussian smearing of 0.2 eV. Each energy had a search for lower electronic states. rev-vdW-DF2's also tested for a magnet, and the other methods have spin only where it found one. Free molecules and solids were relaxed in rev-vdW-DF2 too, in cells and meshes of their own, and each method has one cutoff for them and the slab. Atoms count as bonded within 1.22 times the sum of their covalent radii plus 0.1 Å, and hollows of different stacking aren't told apart. Wavenumbers are with the slab held still, so by the reduced mass the stretch of a bond to one of its atoms is too low, by up to about half where that atom is much the lighter.", "search": "The learned potential PET-MAD relaxed 112 starts, which were made by docking it at random sites. It then tried 96 changes to the lowest. Another learned potential relaxed 144 more starts. DFT relaxed 3 of the proposed structures.", "known_errors": ["Against 9 binding energies of H, O and small molecules on Ru, Rh and Ir, derived from measurements, the mean absolute error was 0.33 eV (29% of the mean size) in rev-vdW-DF2, 0.49 (43%) in r²SCAN+rVV10, 0.33 (29%) in optB88-vdW and 0.29 (25%) in RPBE. In rev-vdW-DF2, all of them were too strong. RPBE's error is mostly that of NH₃ and two alkanes, which it binds too weakly or not at all. In rev-vdW-DF2, 7 differences between them of over 0.2 eV (0.61 on average) were 25% off, and 100% had the right sign. So rev-vdW-DF2 missed our pass mark (0.2 eV and 25%, with differences under 50% off and 85% right in sign). Trends between faces are barely tested. No measured case had a halogen, a precursor or a large ligand, or was on Mo or a compound.", "In all 26 whole reactions that were checked against tabulated enthalpies (of metal halides, carbonyls and RuO₄), all four methods put the way from the gaseous precursor to the film too far uphill, by a mean 1.6 to 1.9 eV a molecule (47% to 57% of the mean size). Their spread doesn't show this error, and how it's shared among the steps is unknown.", "A random 75 early fragments were searched again, about three times as hard and from another seed. In rev-vdW-DF2 that found a state over 0.1 eV lower (3% of a mean formation energy) in 6 of them, by at most 0.8 eV. The larger ones among them had had about 50 to 65 starts on PET-MAD, where later ones have 112."], "first_starts_that_became_something_else_on_PET-MAD": {"AlCpI* + I*": 57, "Al(Cp)* + 2 I*": 16}, "adsorption_energy_eV": {"reaction": "AlCpI2(g) → AlCpI2*", "rev-vdW-DF2": -2.48, "r²SCAN+rVV10": -2.43, "optB88-vdW": -2.47, "RPBE": -1.09, "range": "1.39 eV, 66% of their mean size (0.05 eV without RPBE)", "signs": "agree"}, "formation_energy_eV": {"reaction": "Al(solid) + 5 CH4(g) + 2 HI(g) → AlCpI2* + 8.5 H2(g)", "rev-vdW-DF2": 1.4, "r²SCAN+rVV10": 2.02, "optB88-vdW": 1.21, "RPBE": 3.53, "range": "2.32 eV, 114% of their mean size (0.81 eV without RPBE)", "signs": "agree"}, "desorption": {"about": "Whole, by detailed balance with an ideal gas, assuming that every collision sticks with no barrier, on 15 sites a nm². It may react sooner. The adsorbate's atoms vibrate harmonically on a rigid slab, with imaginary modes and those under 50 cm⁻¹ raised to that, which understates the entropy of what is loosely bound.", "°C": [200, 300, 400], "rev-vdW-DF2_zero_point_change_on_adsorbing_eV": -0.03, "free_energy_of_adsorption_at_10_Pa_eV": {"rev-vdW-DF2": [-1.1, -0.82, -0.54], "r²SCAN+rVV10": [-1.05, -0.77, -0.49], "optB88-vdW": [-1.09, -0.81, -0.54], "RPBE": [0.3, 0.57, 0.85]}, "log10_rate_constant_per_s": {"rev-vdW-DF2": [-8.1, -3.6, -0.5], "r²SCAN+rVV10": [-7.5, -3.1, -0.1], "optB88-vdW": [-8.0, -3.5, -0.4], "RPBE": [6.8, 8.6, 9.9], "range": [14.9, 12.2, 10.4], "range_without_RPBE": [0.6, 0.5, 0.4]}}, "in_rev-vdW-DF2": {"bonded": "Al to 4 Al and 1 Zr; I to 1 Al (×2)", "bonds_to_the_slab_Å": {"Al1–Zr(s)": [2.8], "Al1–Al(s)": [2.95, 2.95, 3.1, 3.1], "I12–Al(s)": [2.82], "I13–Al(s)": [2.82]}, "own_bonds_Å": {"Al1–C2": 2.15, "C2–C4": 1.45, "C4–C6": 1.4, "C6–C8": 1.44, "C2–C10": 1.45, "C8–C10": 1.4, "Al1–I12": 2.83, "Al1–I13": 2.83}, "bader_charge_e": -1.17, "bader_charges_e": {"Al1": 0.97, "C2": -0.45, "C4": -0.11, "C6": -0.17, "C8": -0.17, "C10": -0.11, "I12": -0.71, "I13": -0.71}, "work_function_eV": {"clean": 4.21, "with_it": 4.16}, "d_band_centre_of_the_bonded_atoms_when_clean_eV": 1.24, "largest_move_of_a_slab_atom_Å": 0.12, "wavenumbers_cm-1": "19 35 37 60 65 77 86 105 112 126 167 176 215 220 336 576 591 734 754 768 817 822 862 877 970 993 1037 1049 1097 1230 1311 1360 1397 1444 3091 3108 3116 3128 3133", "poses_and_their_eV_above_it_on_the_structures_mesh": [["Al to 4 Al and 1 Zr; I to 1 Al (×2)", 0.0], ["Al to 3 Al and 1 Zr; C to 1 Al; I to 1 Al (×2)", 0.38]], "structure_Å": "Al1 0.00 0.00 1.39; C2 -0.92 0.90 3.11; H3 -0.35 0.34 3.86; C4 -2.32 0.64 2.85; H5 -2.83 -0.31 3.02; C6 -2.90 1.82 2.37; H7 -3.96 1.96 2.13; C8 -1.90 2.85 2.37; H9 -2.08 3.90 2.13; C10 -0.71 2.30 2.85; H11 0.22 2.84 3.03; I12 -0.20 -2.58 2.54; I13 2.57 0.26 2.54; Zr(s) -0.23 0.23 -1.39; Al(s) -0.67 2.71 0.04; Al(s) -2.73 0.63 0.04; Al(s) 2.45 -0.32 -0.22; Al(s) 0.37 -2.45 -0.22"}, "doubts": ["Some of these results are doubtful; see the notes after them."], "notes_on_the_results": {"doubts": ["In DFT 1 of its 3 starts didn't stay whole, and the lowest of those became AlCpI* + I*, so this minimum may be a high and short-lived one, whose energy is no guide to how strongly the face binds it."]}, "run_times": ["a search for a fragment's poses with the learned potential PET-MAD (97 atoms): 716 s on 16 vCPUs (AMD EPYC).", "relaxations with a learned potential, and not DFT (97 atoms): 23 s on one shared H100.", "rev-vdW-DF2 relaxation of a slab, 4 runs (84 to 97 atoms): 34 to 663 s each on 16 vCPUs (AMD EPYC, Intel Xeon).", "rev-vdW-DF2 single point on a slab, with a search for lower electronic states, 3 runs (84 to 97 atoms): 63 to 279 s each on 16 vCPUs (AMD EPYC, Intel Xeon).", "r²SCAN+rVV10 single point on a slab, with a search for lower electronic states, 2 runs (84 to 97 atoms): 99 to 246 s each on 16 vCPUs (AMD EPYC, Intel Xeon).", "optB88-vdW single point on a slab, with a search for lower electronic states, 2 runs (84 to 97 atoms): 44 to 56 s each on 16 vCPUs (AMD EPYC).", "RPBE single point on a slab, with a search for lower electronic states, 2 runs (84 to 97 atoms): 29 to 31 s each on 16 vCPUs (AMD EPYC).", "rev-vdW-DF2 force constants of an adsorbate by finite differences in the DFT code, 3 runs (97 atoms): 457 to 688 s each on 16 vCPUs (AMD EPYC, Intel Xeon)."]}